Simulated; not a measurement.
{"formula": "TmPO4", "space_group": "I4_1/amd", "property": "a first look at the phonon spectrum and its stability", "method": {"name": "harmonic phonons in a learned potential, starting from the crystal as relaxed in r²SCAN", "program": "the learned potential PET-OMat", "settings": {"potential": "PET-OMat"}, "run_in": "PET-OMat", "by_quantity": ["standard entropy: PET-OMat, harmonic, on a structure that the potential relaxed and DFT didn't, at 298 K", "heat capacity: PET-OMat, harmonic, at constant volume, on a structure that the potential relaxed and DFT didn't, at 298 K", "highest phonon at Γ without LO–TO splitting: PET-OMat, harmonic, on a structure that the potential relaxed and DFT didn't"], "in_general": "The potential, and not DFT, relaxes the crystal. Force constants come from moving each atom in a supercell. A potential has no electric fields or spins, so the LO–TO splitting is missing. In PET-MAD, 14 of 217 non-magnetic crystals known at room temperature have imaginary modes, and nine in ten of the stable ones' entropies lie within 8% of measured ones (CRC Handbook; Robie and Hemingway, 1995). The potential gives the forces, and no DFT is run. Our own scripts relax the crystal, and find the force constants and frequencies at the calculated wavevectors. phonopy interpolates, and the scripts sum over its modes.", "caveats": ["Our PAW files hold the 4f electrons of Tm in the core, as those of a trivalent ion, so its 4f moments and levels are left out unless a method treats that shell by name."]}, "notes": ["Dispersion: every mode's frequency in cm⁻¹ along three lines from Γ, in the reciprocal axes of the conventional cell, up to the wave that doubles the primitive cell. A point with * is interpolated."], "values": {"has_no_imaginary_phonon_by_a_learned_potential": true, "lowest_optical_phonon_at_Γ_(negative_if_imaginary)_by_a_learned_potential_in_cm⁻¹": 116, "highest_phonon_at_Γ_without_the_LO_shift_by_a_learned_potential_in_cm⁻¹": 1019, "lowest_phonon_among_the_waves_that_double_the_cell_(negative_if_imaginary)_by_a_learned_potential_in_cm⁻¹": 62, "most_imaginary_phonon_(negative_or_0_if_there_is_none)_by_a_learned_potential_in_cm⁻¹": 0, "top_of_the_phonon_spectrum_by_a_learned_potential_in_cm⁻¹": 1121, "mean_phonon_frequency_by_a_learned_potential_in_cm⁻¹": 459, "ratio_of_the_lowest_phonon_gap's_upper_edge_to_its_lower_(1_if_there_is_no_gap)_by_a_learned_potential": 1.06, "zero-point_energy_by_a_learned_potential_in_meV_per_atom": 85.4, "vibrational_entropy_at_298_K_by_a_learned_potential_in_J/(K·mol_of_atoms)": 17.2, "harmonic_heat_capacity_at_298_K_by_a_learned_potential_in_J/(K·mol_of_atoms)": 16.9}, "structure": {"origin_choice": 2, "cell": {"a": 6.803, "c": 5.947}, "sites": [["Tm", "4a", 0, 0.75, 0.125], ["P", "4b", 0, 0.25, 0.375], ["O", "16h", 0, 0.0735, 0.2129]], "relaxed_in": "r²SCAN", "starting_structure": "a measured one from the Crystallography Open Database"}, "notes_on_the_results": {"notes": ["Harmonic phonons in the learned potential PET-OMat, which learned PBE, from moving each atom in a supercell at least 11 Å across. The potential itself relaxed the crystal, to 11.83 Å³ per atom, and every value here is for that structure, which DFT didn't relax. The potential has no electric fields, so a polar insulator's LO–TO splitting is missing, and the top of its spectrum may be too low.", "Stability: no mode is imaginary at the wavevectors that were calculated, and the interpolation finds none between them, though it can miss a weak instability to a uniform strain.", "At Γ the optical modes are at 116, 125 (×2), 134, 174 (×2), 189 (×2), 229, 252, 281 (×2), 300, 312, 324 (×2), 400, 466, 492 (×2), 537, 550 (×2), 604, 631, 941, 946 (×2), 955, 976 (×2), 1017 and 1019 cm⁻¹. The whole spectrum's top is 1121 cm⁻¹.", "On the zone's boundary, where a wave doubles the cell, the lowest mode at each point is 62 cm⁻¹ at q = (0, 0, 1), 78 cm⁻¹ at q = (1/2, 0, 1/2) and 100 cm⁻¹ at q = (1/2, 1/2, 0). The softest has 78% of its kinetic energy on Tm and 15% on O, and moves the atoms mostly perpendicular to c. Tm moves furthest. Here q is in the reciprocal axes of the conventional cell.", "Branches, with each element's share of their kinetic energy: 12 from 0 to 237 cm⁻¹ (47% Tm, 44% O); 8 from 252 to 400 cm⁻¹ (84% O, 12% P); 6 from 460 to 554 cm⁻¹ (84% O, 16% P); 2 from 604 to 656 cm⁻¹ (72% O, 27% P); 8 from 933 to 1121 cm⁻¹ (69% O, 31% P). The widest gap between them spans 277 cm⁻¹. The lowest gap runs from 237 to 252 cm⁻¹, and the frequency of its upper edge is 1.06 times that of its lower edge.", "The mean frequency is 459 cm⁻¹. By element it is 137 for Tm, 626 for P and 498 for O. At 298 K the root-mean-square displacement along one axis, averaged over all directions, is 0.062 Å for Tm, 0.060 Å for P and 0.082 Å for O.", "The zero-point energy is 85.4 meV per atom, and the vibrational free energy, with it, is 62 meV per atom at 298 K, −15 at 600 K and −169 at 1000 K. At 298 K the entropy is 17.2 and the heat capacity at constant volume 16.9 J/(K·mol of atoms), which is 68% of 3R. These leave out anharmonicity, thermal expansion and any part of the electrons or spins.", "Along (ζ, 0, 0), ζ = 0: 0 (×3), 116, 125 (×2), 134, 174 (×2), 189 (×2), 229, 252, 281 (×2), 300, 312, 324 (×2), 400, 466, 492 (×2), 537, 550 (×2), 604, 631, 941, 946 (×2), 955, 976 (×2), 1017, 1019; ζ = 1/2*: 55, 87, 116, 127, 129, 130, 166, 175, 196, 198, 218, 222, 263, 268, 283, 293, 299, 311, 336, 375, 490, 492, 516, 523, 534, 552, 617, 628, 937, 937, 946, 988, 989, 996, 1037, 1042; ζ = 1: 62 (×2), 114 (×2), 139 (×2), 186 (×2), 210 (×2), 211 (×2), 273 (×2), 287 (×2), 303 (×2), 345 (×2), 490 (×2), 506 (×2), 554 (×2), 624 (×2), 938 (×2), 943 (×2), 993 (×2), 1063 (×2).", "Along (ζ, ζ, 0), ζ = 0: as above; ζ = 1/4*: 66, 70, 92, 114, 122, 142, 151, 183, 183, 188, 223, 223, 256, 278, 281, 289, 300, 320, 332, 387, 479, 503, 510, 528, 535, 549, 613, 629, 936, 937, 950, 971, 999, 1016, 1018, 1020; ζ = 1/2: 100 (×2), 114 (×2), 136 (×2), 179 (×2), 203 (×2), 216 (×2), 269 (×2), 295 (×2), 296 (×2), 356 (×2), 506 (×2), 518 (×2), 536 (×2), 622 (×2), 941 (×2), 960 (×2), 1020 (×2), 1039 (×2).", "Along (0, 0, ζ), ζ = 0: as above; ζ = 1/2*: 68 (×2), 106 (×2), 148, 149, 162 (×2), 170, 196 (×2), 237, 283 (×2), 284, 285, 324, 336 (×2), 376, 464, 498 (×2), 503, 541 (×2), 633, 656, 938, 946 (×2), 950, 973 (×2), 1001, 1114; ζ = 1: 62 (×2), 114 (×2), 139 (×2), 186 (×2), 210 (×2), 211 (×2), 273 (×2), 287 (×2), 303 (×2), 345 (×2), 490 (×2), 506 (×2), 554 (×2), 624 (×2), 938 (×2), 943 (×2), 993 (×2), 1063 (×2)."]}, "run_times": {"this_calculation": ["The learned potential PET-OMat, relaxation, and finite-displacement phonons in a supercell (96 atoms, 72 displacements): 27 s on 4 vCPUs (Intel Xeon).", "phonopy, phonon spectrum and thermal properties from given force constants (12 atoms): 2 s on 4 vCPUs (Intel Xeon).", "phonopy, phonon dispersion from given force constants (12 atoms): 3 s on 4 vCPUs (Intel Xeon).", "Together these used 2.1 vCPU-minutes."]}}